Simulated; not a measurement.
{"formula": "ScMn4Ge6", "space_group": "I-42m", "property": "plasma frequency and Fermi velocity", "method": {"name": "r²SCAN", "program": "The DFT code and BoltzTraP2 26.3.1", "known_error": "In our tests on 28 metals, its plasma frequencies missed the measured ones by 13% in the median and were mostly too high, most of all in the magnets Fe and FeSn, at 1.7 and 2.6 times the measured."}, "notes": ["BoltzTraP2 interpolated the bands from 288 irreducible k-points. The sums over the Fermi surface are at 300 K, without spin–orbit coupling, averaged over magnetic domains. The plasma frequency is Drude's, unscreened. All electrons are taken to have one mean free path λ, which isn't calculated. Correlations that make electrons heavier are left out.", "These are the figures of the magnetic order that is given, and can change much with that order.", "The remaining notes are on the crystal's structure and ground state.", "r²SCAN can give a metal moments that are too large, or that the real one lacks, and can choose the wrong order."], "caution": "The crystal's structure or ground state is in some doubt; see the notes after the results.", "structure": {"cell": {"a": 6.341, "c": 8.835}, "sites": [["Sc", "2a", 0, 0, 0], ["Mn", "8i", 0.1648, 0.1648, 0.4235], ["Ge", "4c", 0, 0.5, 0], ["Ge", "8i", 0.1873, 0.1873, 0.7059]], "relaxed_in": "r²SCAN", "starting_structure": "a calculated one from the Alexandria database"}, "values": {"plasma_frequency_eV": 1.13, "rms_fermi_velocity_1e5_m_per_s": 1.79, "resistivity_times_mean_free_path_1e-16_ohm_m2": 78.0, "lowest_plasma_frequency_eV": 1.07, "highest_plasma_frequency_eV": 1.25, "resistivity_times_mean_free_path_along_best_axis_1e-16_ohm_m2": 64.2, "resistivity_times_mean_free_path_along_worst_axis_1e-16_ohm_m2": 87.4}, "ground_state": {"method": "r²SCAN", "program": "dft", "energy_above_hull_meV_per_atom": 219, "magnetic_order": "antiferromagnetic"}, "notes_on_the_results": {"notes": ["The plasma frequency is 1.07 eV in the ab plane and 1.25 along c, with a root mean square of 1.13. On their own k-mesh, these sums have 0.25 states per eV and atom at the Fermi level.", "The resistivity times λ is 87.4 × 10⁻¹⁶ Ω m² in the ab plane and 64.2 along c, with a harmonic mean of 78.0.", "The remaining notes are on the crystal's structure and ground state.", "In its magnetic order, a distortion shifts atoms by up to 0.04 Å, which is averaged out in the structure that is given."]}, "run_times": {"this_property": ["r²SCAN single point with band energies, 5 runs (22 atoms, 256 k-points, spin-polarised): from 36 s (bands at 50 k-points) to 7.2 min (bands at 320 k-points) on 16 vCPUs, summing to 20 min.", "BoltzTraP2, band interpolation and Boltzmann transport, 3 runs (22 atoms, 16 bands): from 6 s (50 irreducible k-points) to 6 s (288 irreducible k-points) on 4 vCPUs (Intel Xeon), summing to 18 s.", "Together these used 5.5 vCPU-hours."]}}